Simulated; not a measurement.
{"material": "amorphous Hf₈₀Ba₂₀ oxide", "nominal_atomic_percent": {"Ba": 7.14, "Hf": 28.57, "O": 64.29}, "how_its_cells_were_made": "The learned potential PET-MAD-S 1.6 cooled 6 melts of about 98 atoms (starting temperature 4200 to 4500 K) at 93 to 99 K/ps, with its pressure corrected to DFT's, to 45% of their starting temperature, and then to 300 K in a few ps. VASP, in r²SCAN+rVV10 without spin, then relaxed each glass's atoms and volume at 0 K. Springs kept the hot anions from pairing. So fast a quench leaves more disorder than a real glass has, and the composition may really crystallise or unmix.", "cell": "Number 5 of 6. One cell's values scatter about the glass's.", "atoms_in_the_cell": {"Ba": 7, "Hf": 28, "O": 63}, "structure": {"method": "A learned potential's quench, last relaxed in r²SCAN+rVV10 by our DFT code.", "cubic_cell_side_angstrom": 11.058, "positions_angstrom": {"Ba": [[5.35, 7.03, 0.49], [10.26, 9.05, 7.97], [6.56, 3.4, 9.56], [1.88, 11.04, 6.42], [9.0, 4.87, 6.36], [6.16, 2.88, 4.86], [4.29, 2.32, 1.59]], "Hf": [[5.25, 5.79, 6.98], [2.83, 9.69, 2.12], [8.14, 0.96, 7.51], [7.77, 4.57, 1.88], [6.12, 9.76, 2.53], [1.64, 6.52, 6.26], [8.17, 1.26, 1.65], [7.85, 6.83, 9.49], [8.55, 10.41, 4.53], [6.25, 9.22, 7.24], [10.13, 2.13, 4.11], [1.67, 3.55, 4.24], [5.84, 10.27, 10.29], [0.17, 8.88, 3.86], [10.57, 5.82, 3.18], [0.27, 3.57, 0.84], [2.89, 3.68, 7.71], [1.22, 7.54, 0.41], [0.25, 0.27, 1.31], [4.06, 8.61, 4.91], [2.96, 8.17, 8.72], [10.9, 5.74, 9.29], [2.83, 4.86, 10.53], [10.21, 1.75, 9.61], [2.66, 0.79, 10.0], [8.97, 8.51, 1.04], [3.51, 5.82, 2.99], [6.77, 6.9, 4.04]], "O": [[0.92, 1.89, 5.04], [2.66, 7.55, 1.9], [3.4, 6.4, 7.58], [3.91, 4.96, 1.17], [4.55, 9.95, 6.32], [10.64, 3.65, 9.88], [7.43, 8.61, 10.58], [4.08, 3.97, 9.34], [1.02, 10.5, 2.95], [8.44, 2.91, 3.13], [5.04, 8.74, 8.99], [6.62, 10.83, 8.51], [10.81, 7.5, 1.98], [7.22, 8.07, 2.04], [1.2, 9.46, 0.67], [10.43, 9.82, 5.38], [7.38, 2.71, 7.13], [8.28, 1.49, 9.55], [1.98, 8.41, 6.91], [0.68, 2.45, 2.5], [9.73, 0.59, 2.92], [10.98, 6.34, 7.35], [1.84, 4.43, 6.06], [6.12, 5.3, 2.82], [9.58, 10.34, 0.67], [2.25, 8.96, 4.21], [2.13, 3.03, 0.1], [0.89, 5.48, 0.16], [6.2, 5.89, 8.68], [2.61, 10.14, 9.06], [7.82, 10.28, 6.43], [3.22, 6.56, 4.88], [4.6, 3.91, 6.67], [6.68, 5.42, 5.5], [4.36, 10.22, 3.46], [9.76, 7.3, 10.49], [7.46, 5.55, 0.17], [9.33, 9.12, 3.11], [5.55, 7.59, 6.02], [4.93, 7.57, 3.27], [3.08, 6.95, 10.39], [6.97, 2.83, 1.1], [2.43, 1.84, 8.23], [8.91, 1.29, 5.42], [9.95, 1.95, 0.69], [10.65, 4.15, 4.41], [2.57, 0.44, 1.09], [7.13, 0.37, 3.31], [4.67, 0.86, 10.31], [4.68, 9.51, 0.94], [0.28, 6.99, 4.71], [7.83, 7.95, 7.82], [3.6, 3.79, 3.73], [1.5, 5.16, 2.87], [1.64, 4.81, 8.78], [8.58, 6.05, 3.55], [1.0, 7.68, 9.4], [6.85, 10.93, 0.9], [10.15, 0.8, 7.85], [9.85, 4.72, 1.63], [6.92, 9.02, 4.37], [8.99, 5.35, 8.8], [0.63, 0.65, 10.35]]}}, "density": {"method": "The volume that VASP's r²SCAN+rVV10 gave after the learned potential's quench.", "known_error": "It was 4% from the measured density (root mean square) in 45 oxide glasses and dense films.", "g_per_cm3": 8.56}, "thermal_conductivity": {"method": "Calculated by the harmonic theory of Allen and Feldman, in r²SCAN+rVV10 without spin, by our plane-wave PAW DFT code. That relaxed the cell's atoms again at its volume, to 0.003 eV/Å, and found its force constants by perturbation theory, at 500 eV and Γ. They were interpolated to 4×4×4 wavevectors, with the long-ranged forces of the Born charges. A mode's diffusivity sums its couplings to the others by the heat flux, and we gave that sum's delta function a Gaussian's standard deviation of 1 meV, which is four spacings of the lower half of the modes. The modes have Bose–Einstein statistics, and the structure is frozen at every temperature. Anharmonicity, the long free paths of sound waves, any electrons' heat and a film's interfaces are left out.", "known_error": "It usually reads low, and it failed its check on films. For about 55 bulk oxide glasses at room temperature, it gave a median 0.8 of the measured value, and 0.65 to 1.1 for eight in ten. About a quarter of those were measured as diffusivities, which we multiplied by our own heat capacities. For 19 oxide and nitride films the median was 0.8 too, but that range was 0.5 to 1.6, and it predicted the changes between one laboratory's films no better than assuming none. In–Zn and In–Ga–Zn oxides read 0.45 to 0.75, and no oxide of Hf or Zr could be checked. Other temperatures are nearly unchecked, and the cold values can be much lower still, as Si₃N₄'s was at 100 K.", "cautions": ["Some of these results are doubtful; see the notes after them."], "at_300_k_w_per_m_k": 0.729, "along_x_y_and_z_at_300_k_w_per_m_k": [0.766, 0.667, 0.753], "by_temperature_w_per_m_k": {"100 K": 0.38, "150 K": 0.512, "200 K": 0.61, "250 K": 0.679, "300 K": 0.729, "400 K": 0.789, "500 K": 0.823, "600 K": 0.842}, "notes_on_the_results": {"cautions": ["In this cell, some interpolated modes away from Γ are imaginary, and are left out."]}}, "dielectric_response": {"method": "Perturbation theory in r²SCAN+rVV10 by our DFT code, on a shifted 2×2×2 mesh, with the ions' part from the harmonic modes at Γ. One soft mode can dominate that part in a cell.", "known_error": "These weren't themselves checked against measurements. In 356 oxide cells both constants were a median 2% above those of a method in VASP, whose static constant erred by about 25% against measured oxides. That one was 1.6 to 1.8 times too high for five of nine films with much La or Zr, and only 0.4 to 0.6 of the four highest measured constants, those of Nb₂O₅, SrTa₂O₆, LaLuO₃ and a bismuth borate.", "electronic_dielectric_constant": 4.12, "static_dielectric_constant": 19.7, "mean_born_charges_e": {"Ba": 2.86, "Hf": 4.85, "O": -2.47}}, "run_times": ["r²SCAN+rVV10 relaxation, perturbation theory with a field and Allen–Feldman sums in our DFT code (98 atoms): 589 s on 16 vCPUs (AMD EPYC)."]}